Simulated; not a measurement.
{"material": "amorphous Hf₈₂Sc₁₃Mg₅ oxide", "family": "amorphous high-κ oxides", "design": {"base": "Hf", "second": "Sc", "second_percent": 13, "third": "Mg", "third_percent": 5, "fourth": null, "fourth_percent": 0, "nitrogen": 0}, "nominal_atomic_percent": {"Hf": 28.42, "Mg": 1.73, "O": 65.34, "Sc": 4.51}, "method": "One cell of this glass, which learned potentials quenched from the melt and DFT then relaxed. One cell's values scatter about the glass's. Springs kept the hot anions from pairing. So fast a quench leaves more disorder than a real glass has, and the composition may really crystallise or unmix. VASP then calculated the cells in r²SCAN+rVV10 at one k-point, without spin. A cell counts as relaxed if no force is over 0.15 eV/Å. A learned potential proposes how the ions follow a strain or a field, and directions in which it slides are pinned. That can leave one cell's modulus a fifth too high. The moduli are Voigt's averages, an upper bound. Neighbours are counted within 1.32 times the cation's usual distance to its three nearest anions, and their means are over the cations. The mean bond length averages each kind of bond's median. The formation energy is from the elements' crystals and molecules, whose runs had their own cutoff and k-meshes, with no correction. The electrons' responses are plain r²SCAN's. The spectrum is of independent electrons on a finer mesh, with the empty bands raised by HSE06's shift. Tauc's line is fitted where α is 30,000 to 200,000 per cm, and no gap is given where it ends well below the cells' lowest transitions. The index is at 633 nm, from ε∞ in a finite field, with that spectrum's dispersion.", "check_against_measurements": {"summary": "Against measurements on dense films and bulk glasses of oxides and oxynitrides, this method's mean error, and its root-mean-square error in a change, were: density 1% low and 5% (45 cases); Young's modulus 18% low and 21% (29 cases); index 1% high and 3% (34 cases); dielectric constant κ 3% low and 37% (76 cases); Tauc gap 13% low and 23% (31 cases, and 1 with no value). Over amorphous materials of all sorts, they were 1% high and 2% for 50 bond lengths, and 1% high and 13% for 53 coordination numbers. No formation energy or thermal conductivity was compared.", "properties": {"density": {"bar": "met", "least_change_taken_as_resolved": "12%"}, "Young's modulus": {"bar": "missed, with an error in a change of 21% (23% among films), against a bar of 11% and 64% for predicting no change", "least_change_taken_as_resolved": "26%"}, "refractive index": {"bar": "missed, with an error in a change of 4.1% among films, against a bar of 3.5% and 19% for predicting no change", "least_change_taken_as_resolved": "7%"}, "dielectric constant κ": {"bar": "missed, with an error in a change of 37% (45% among films), against a bar of 15% and 90% for predicting no change", "least_change_taken_as_resolved": "57%"}, "Tauc gap": {"bar": "missed, with an error in a change of 23%, against a bar of 9% and 39% for predicting no change", "least_change_taken_as_resolved": "26%"}, "mean bond length": {"bar": "missed, with an error in a change of 2.7% among films, against a bar of 2% and 22% for predicting no change", "least_change_taken_as_resolved": "4%"}, "mean coordination number": {"bar": "missed, with an error in a change of 13% (15% among films), against a bar of 10% and 69% for predicting no change", "least_change_taken_as_resolved": "17%"}}}, "atoms_in_the_cell": {"Hf": 28, "Mg": 1, "O": 66, "Sc": 6}, "density_g_per_cm3": 8.7, "youngs_modulus_gpa": 166.535, "mean_coordination": 6.371, "mean_bond_length_angstrom": 2.1, "formation_energy_ev_per_atom": -3.753, "static_dielectric_constant": 19.411, "refractive_index": 2.101, "tauc_gap_ev": 5.607, "bulk_modulus_gpa": 131.76, "shear_modulus_gpa": 64.581, "electronic_dielectric_constant": 4.286, "hse06_gap_between_levels_at_gamma_ev": 5.555, "failures": [], "structure_from_the_learned_potential": {"cubic_cell_side_angstrom": 10.687, "positions_angstrom": {"Hf": [[3.619, 6.003, 4.353], [3.778, 10.548, 1.125], [6.121, 1.823, 3.164], [6.358, 8.707, 4.362], [3.99, 1.183, 8.881], [9.171, 7.169, 4.957], [7.88, 8.381, 7.723], [3.192, 3.284, 2.797], [1.799, 3.456, 10.617], [5.043, 7.551, 1.583], [6.729, 4.916, 2.826], [7.403, 2.775, 8.152], [1.257, 8.729, 3.468], [0.071, 9.513, 6.682], [3.234, 8.656, 6.484], [6.011, 5.774, 7.034], [10.128, 8.39, 0.234], [6.231, 0.514, 6.193], [7.992, 6.06, 10.335], [0.273, 1.804, 3.185], [3.089, 4.382, 7.24], [2.237, 6.615, 0.613], [10.063, 0.935, 9.022], [8.604, 10.471, 2.652], [8.901, 3.284, 5.379], [10.581, 4.339, 8.046], [10.024, 5.386, 2.344], [4.978, 4.519, 10.45]], "Mg": [[0.824, 5.013, 5.084]], "O": [[5.799, 1.54, 7.955], [3.696, 9.862, 8.247], [7.33, 4.282, 6.832], [4.208, 1.449, 2.452], [0.131, 6.54, 3.895], [7.393, 3.231, 3.923], [2.591, 0.556, 10.336], [9.131, 6.841, 1.159], [4.771, 4.741, 8.418], [7.178, 7.095, 5.927], [2.221, 1.973, 4.207], [8.647, 9.647, 0.893], [1.813, 4.75, 8.892], [4.805, 4.347, 3.402], [0.848, 7.886, 1.725], [5.042, 1.558, 4.898], [8.15, 1.44, 9.714], [7.287, 9.507, 6.071], [5.665, 6.846, 3.545], [8.446, 4.46, 1.389], [9.279, 1.74, 2.09], [1.532, 8.534, 7.553], [9.428, 2.718, 7.624], [9.803, 5.036, 6.163], [2.833, 7.941, 4.614], [2.233, 4.722, 3.745], [10.468, 8.854, 4.839], [6.166, 8.467, 0.206], [1.561, 2.499, 1.704], [3.219, 2.247, 7.28], [10.283, 3.779, 3.686], [8.195, 8.523, 3.593], [4.758, 9.715, 5.459], [9.321, 5.139, 9.27], [7.037, 0.831, 1.591], [6.1, 3.268, 1.536], [0.857, 0.529, 7.716], [0.159, 10.176, 10.15], [1.233, 3.627, 6.534], [3.261, 6.893, 2.334], [8.355, 5.714, 3.725], [3.456, 8.736, 0.237], [6.721, 6.767, 8.727], [2.013, 10.302, 5.539], [7.031, 0.17, 4.021], [4.604, 7.447, 7.283], [5.185, 9.308, 2.635], [9.192, 10.131, 7.867], [3.703, 2.916, 9.947], [3.301, 4.49, 1.076], [6.24, 5.875, 1.034], [10.64, 10.458, 2.945], [7.677, 1.81, 6.221], [6.924, 3.954, 9.805], [2.54, 10.099, 2.702], [4.623, 4.974, 5.855], [0.826, 5.11, 0.891], [4.162, 6.466, 10.393], [2.364, 5.906, 6.087], [0.246, 2.705, 9.627], [9.626, 7.756, 6.864], [6.489, 9.566, 8.603], [8.819, 7.836, 9.522], [5.168, 0.478, 10.456], [10.287, 1.696, 5.142], [1.14, 7.651, 9.955]], "Sc": [[5.033, 8.23, 9.204], [7.88, 2.619, 0.755], [1.522, 1.685, 6.178], [6.988, 10.284, 10.473], [3.511, 0.297, 4.253], [1.949, 9.447, 9.41]]}}, "structure_relaxed_by_dft": {"cubic_cell_side_angstrom": 10.661, "positions_angstrom": {"Hf": [[3.629, 5.999, 4.309], [3.748, 10.535, 1.127], [6.087, 1.826, 3.179], [6.333, 8.673, 4.358], [3.986, 1.153, 8.845], [9.146, 7.144, 4.95], [7.862, 8.361, 7.706], [3.166, 3.266, 2.806], [1.83, 3.39, 10.587], [5.02, 7.541, 1.561], [6.717, 4.907, 2.817], [7.385, 2.77, 8.123], [1.221, 8.701, 3.442], [0.05, 9.532, 6.645], [3.172, 8.542, 6.46], [6.002, 5.757, 7.017], [10.104, 8.373, 0.243], [6.232, 0.479, 6.197], [7.956, 6.066, 10.32], [0.267, 1.782, 3.188], [3.107, 4.4, 7.234], [2.227, 6.561, 0.577], [10.043, 0.947, 8.998], [8.552, 10.44, 2.652], [8.88, 3.297, 5.378], [10.574, 4.352, 8.05], [10.01, 5.359, 2.336], [4.981, 4.49, 10.445]], "Mg": [[0.838, 5.057, 5.094]], "O": [[5.783, 1.541, 7.937], [3.663, 9.812, 8.207], [7.335, 4.281, 6.795], [4.19, 1.446, 2.448], [0.144, 6.542, 3.871], [7.377, 3.224, 3.914], [2.566, 0.58, 10.301], [9.113, 6.827, 1.168], [4.788, 4.709, 8.4], [7.136, 7.083, 5.89], [2.215, 1.953, 4.205], [8.625, 9.631, 0.891], [1.845, 4.751, 8.91], [4.799, 4.305, 3.396], [0.867, 7.839, 1.699], [5.009, 1.52, 4.911], [8.129, 1.439, 9.685], [7.337, 9.481, 6.029], [5.642, 6.812, 3.528], [8.42, 4.451, 1.392], [9.246, 1.738, 2.094], [1.481, 8.516, 7.531], [9.408, 2.742, 7.595], [9.785, 5.063, 6.145], [2.831, 7.947, 4.535], [2.233, 4.705, 3.777], [10.416, 8.833, 4.818], [6.174, 8.428, 0.178], [1.55, 2.476, 1.71], [3.208, 2.272, 7.286], [10.263, 3.762, 3.689], [8.161, 8.496, 3.563], [4.751, 9.637, 5.473], [9.312, 5.17, 9.251], [7.002, 0.829, 1.595], [6.074, 3.261, 1.521], [0.879, 0.54, 7.711], [0.152, 10.166, 10.144], [1.257, 3.68, 6.517], [3.268, 6.818, 2.302], [8.338, 5.695, 3.722], [3.45, 8.712, 0.243], [6.714, 6.759, 8.692], [1.999, 10.26, 5.537], [6.979, 0.162, 4.021], [4.593, 7.402, 7.281], [5.147, 9.294, 2.622], [9.163, 10.127, 7.86], [3.738, 2.877, 9.938], [3.289, 4.461, 1.07], [6.22, 5.86, 1.029], [10.595, 10.414, 2.933], [7.659, 1.803, 6.206], [6.931, 3.956, 9.782], [2.507, 10.078, 2.684], [4.609, 4.955, 5.835], [0.826, 5.06, 0.902], [4.16, 6.444, 10.349], [2.397, 6.011, 6.098], [0.244, 2.726, 9.587], [9.597, 7.755, 6.847], [6.453, 9.573, 8.53], [8.785, 7.846, 9.51], [5.148, 0.433, 10.419], [10.269, 1.68, 5.158], [1.127, 7.627, 9.911]], "Sc": [[4.999, 8.222, 9.166], [7.864, 2.608, 0.761], [1.532, 1.71, 6.168], [6.98, 10.258, 10.432], [3.503, 0.235, 4.256], [1.923, 9.431, 9.377]]}}, "run_times": ["melt and quench on the learned potential PET-MAD-S 1.6 (with VASP's single points, to correct its pressure), 6 runs (98 to 101 atoms): 6,081 to 11,548 s each on 4 vCPUs (AMD EPYC, Intel Xeon).", "r²SCAN+rVV10 relaxation in VASP, 6 runs (98 to 101 atoms): 305 to 1,332 s each on 16 vCPUs (AMD EPYC, Intel Xeon).", "r²SCAN response to a field in VASP, 4 runs (98 to 101 atoms): 1,447 to 3,135 s each on 16 vCPUs (AMD EPYC).", "r²SCAN+rVV10 force constants in VASP, 4 runs (98 to 101 atoms): 906 to 1,687 s each on 16 vCPUs (AMD EPYC, Intel Xeon).", "r²SCAN+rVV10 elastic constants in VASP, 5 runs (98 to 101 atoms): 1,322 to 1,988 s each on 16 vCPUs (AMD EPYC, Intel Xeon).", "HSE06 levels in VASP, 4 runs (98 to 101 atoms): 251 to 564 s each on 16 vCPUs (AMD EPYC, Intel Xeon).", "r²SCAN optical spectrum in VASP, 4 runs (98 to 101 atoms): 690 to 1,319 s each on 16 vCPUs (AMD EPYC, Intel Xeon).", "r²SCAN+rVV10 elastic constants in VASP, with no result: 1,731 s on 16 vCPUs (AMD EPYC)."]}